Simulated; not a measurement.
{"formula": "CaNiAs", "space_group": "P-6m2", "property": "relaxed structure and formation energy", "method": {"name": "r²SCAN", "program": "dft", "known_error": "On compounds other than oxides and halides in our tests, it missed measured formation enthalpies by 0.06 eV per atom and volumes by 1.6% on average. Its competing phases and elements may have used one too. Put on one zero, their energies agreed within 0.13 meV per atom in nine of ten, but about one magnetic run in fifty ended in another state."}, "notes": ["A learned potential took the relaxation's first steps, and DFT finished it. No distortion of lower symmetry was looked for, except any that an order of spins or orbitals brings, so the crystal may be unstable against one.", "The hull is built from a list of measured and predicted phases of these elements, in the same method. Most of those were relaxed by a learned potential and then loosely by DFT, which in a few left the potential's cell as it was.", "In our tests the cohesive energies of 22 transition metals missed by 0.4 eV per atom on average, and a compound carries its elements' errors in proportion.", "The states at the Fermi level are averaged over about 0.1 eV.", "The formation energy is relative to fcc Ca, ferromagnetic fcc Ni and black As (not its usual form)."], "structure": {"cell": {"a": 3.98, "c": 4.223}, "sites": [["Ca", "1a", 0, 0, 0], ["Ni", "1d", "1/3", "2/3", 0.5], ["As", "1f", "2/3", "1/3", 0.5]], "relaxed_in": "r²SCAN", "before_relaxation": {"source": "a calculated one from the Alexandria database", "space_group": "P-6m2", "cell": {"a": 4.02, "c": 4.236}, "sites": [["Ca", "1a", 0, 0, 0], ["Ni", "1d", "1/3", "2/3", 0.5], ["As", "1f", "2/3", "1/3", 0.5]]}}, "values": {"formation_energy_eV_per_atom": -0.908, "energy_above_hull_meV_per_atom": 0, "cohesive_energy_eV_per_atom": 4.11, "band_gap_eV": 0.0, "states_at_fermi_level_per_eV_per_atom": 0.56, "unenhanced_sommerfeld_coefficient_mJ_per_K2_per_mol_of_atoms": 1.31, "density_g_per_cm3": 4.98, "volume_Å3_per_atom": 19.31, "magnetic_order": "none", "dimensions_of_bonding": 3, "is_polar": false, "nearest_neighbours_Å": {"Ni–As": 2.3, "Ca–Ni": 3.12}, "neighbours": {"Ca": "6 Ni at 3.12 Å and 6 As at 3.12 Å [CaAs₆ trigonal prism]", "Ni": "3 As at 2.30 Å and 6 Ca at 3.12 Å [NiAs₃ trigonal plane]", "As": "3 Ni at 2.30 Å and 6 Ca at 3.12 Å"}, "shortest_distances_of_other_pairs_Å": {"Ca–Ca": 3.98, "Ni–Ni": 3.98}, "lowest_mixture_of_other_formulas": [{"formula": "Ca4As3", "space_group": "Pbam", "share_of_atoms": 0.467, "formation_energy_eV_per_atom": -1.372, "structure_is_from": "the Materials Project"}, {"formula": "Ca2Ni7As4", "space_group": "Pmn2_1", "share_of_atoms": 0.433, "formation_energy_eV_per_atom": -0.59, "structure_is_by_analogy": true}, {"formula": "Ni", "share_of_atoms": 0.1}], "energy_above_that_mixture_meV_per_atom": -13}, "notes_on_the_results": {"notes": ["Through its 6 As, Ca shares faces with 2 Ca, edges with 6 Ca and 6 Ni, and corners with 12 Ca (Ca–As–Ca 137°) and 6 Ni. Through its 3 As, Ni shares edges with 6 Ca, and corners with 6 Ca and 6 Ni (Ni–As–Ni 120°).", "Another structure of this formula, one from our own calculations in space group P6_3/mmc, lies 1 meV per atom above the crystal, which counts as a tie, and has nearly the same volume.", "No lower state came from starting with parallel or opposed spins."]}, "run_times": {"relaxation_and_ground_state": ["The learned potential PET-OMat, first guess at the structure, which DFT may not use (3 atoms): 9 s on 4 vCPUs (AMD EPYC).", "r²SCAN single point, 11 runs: from 6 s (3 atoms, 9×9×9 k-mesh, light settings) to 22 s (6 atoms, 500 k-points, spin-polarised, light settings) on 4 vCPUs (AMD EPYC), summing to 2.0 min.", "r²SCAN relaxation (3 atoms, 900 k-points, 4 steps): 9 s on 4 vCPUs (AMD EPYC).", "r²SCAN relaxation (3 atoms, 4,624 k-points, 5 steps): 8 s on 16 vCPUs (AMD EPYC).", "r²SCAN single point with band energies (3 atoms, 900 k-points, bands at 317 k-points): 12 s on 4 vCPUs (AMD EPYC).", "Together these used 12 vCPU-minutes."]}}